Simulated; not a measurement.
{"formula": "CaCO3", "space_group": "P-1", "property": "effective masses", "method": {"name": "r²SCAN without spin–orbit coupling or phonons, as the bare bands' conductivity masses, averaged over each edge's carriers at 300 K", "program": "The DFT code and BoltzTraP2 26.3.1"}, "notes": ["A carrier's mass is the harmonic mean over directions.", "The distance to the next band is the least at one k-point, among the states within 0.1 eV of the edge.", "Coordinates of k are in the reciprocal axes of the conventional cell.", "The remaining notes are on the crystal's structure and ground state.", "The gap in r²SCAN is typically 20 to 30% too narrow, by our tests."], "caution": "Some of these results are doubtful; see the notes after them.", "values": {"electron_mass_mₑ": 1.7, "electron_masses_by_direction_mₑ": {"at 29° from the normal to the ab plane": 1.4, "at 34° from a": 1.6, "at 39° from b": 2.2}, "electron_density_of_states_mass_mₑ": 2.6, "effective_density_of_conduction_states_at_300_K_per_cm3": 1.1e+20, "conduction_bottom_at": "near k = (0.13, 0.11, −0.46)", "distance_to_the_next_conduction_band_eV": 0.54, "hole_mass_mₑ": 4.0, "hole_masses_by_direction_mₑ": {"at 37° from the normal to the ab plane": 2.4, "at 18° from b": 4.2, "at 33° from a": 11}, "hole_density_of_states_mass_mₑ": 4.5, "effective_density_of_valence_states_at_300_K_per_cm3": 2.4e+20, "valence_top_at": "zone-boundary point k = (0.5, 0, −0.5)", "distance_to_the_next_valence_band_eV": 0.31}, "structure": {"cell": {"a": 3.839, "b": 5.014, "c": 6.529, "alpha": 95.64, "beta": 106.41, "gamma": 90.35}, "sites": [["Ca", "2i", 0.1019, 0.3149, 0.2566], ["C", "2i", 0.4937, 0.1978, 0.7488], ["O", "2i", 0.2031, 0.7336, 0.1099], ["O", "2i", 0.3176, 0.3825, 0.6414], ["O", "2i", 0.3808, 0.9532, 0.7096]], "relaxed_in": "r²SCAN", "starting_structure": "a calculated one from the Materials Project"}, "ground_state": {"method": "r²SCAN", "program": "dft", "energy_above_hull_meV_per_atom": 7, "magnetic_order": "none"}, "notes_on_the_results": {"notes": ["The remaining notes are on the crystal's structure and ground state.", "The crystal lies 7 meV per atom above another structure of this formula, a measured one (COD 9000965) in space group R-3c."], "on_the_method": {"known_error": "We have no test on bands as narrow as its holes', whose masses depend strongly on the functional, and whose real carriers often hop as small polarons, while in our tests the electrons' masses of 12 semiconductors were 8% off HSE06's."}}, "run_times": {"this_property": ["r²SCAN single point with band energies, 5 runs (10 atoms, 84 k-points): from 4 s (bands at 285 k-points) to 18 s (bands at 320 k-points) on 16 vCPUs, summing to 36 s.", "r²SCAN single point with band energies (10 atoms, 84 k-points, bands at 1 k-point): 10 s on 4 vCPUs (Intel Xeon).", "BoltzTraP2, band interpolation and Boltzmann transport (10 atoms, 3 bands, 665 irreducible k-points): 20 s on 4 vCPUs (AMD EPYC).", "Together these used 12 vCPU-minutes."]}}